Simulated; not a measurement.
{"formula": "Mg2CoH4", "space_group": "Cmcm", "property": "orbital make-up of the electronic states", "method": {"name": "r²SCAN, with Löwdin's projections of the states", "program": "our DFT code", "known_error": "In our tests on 61 crystals, our DFT code and VASP agreed within 0.05 eV on a centre and 1 point on a share nine times in ten, but another choice of orbitals often changes a share by 10 to 60% of itself, and typically moves a centre by 0.1 eV, or by 0.3 for an early metal's d and 0.7 for a metal's p."}, "notes": ["Our DFT code projects the states on free atoms' orbitals, made orthogonal by Löwdin's method, and our own script averages over energy, so counts and shares are approximate.", "A shell's centre is the mean energy of the middle 80% of its filled states, over all its element's atoms, and its marks are the means around their 10% and 90% points. Its count includes its share of the bonds, so a formally empty shell has one too.", "Energies are from the valence-band top, and states are counted down to −12 eV. A shell may have gaps between its marks, so its centre is a mean and needn't be a level. Weight in a distant band can pull a mark far out, and the centre too.", "The shares of the highest filled and the lowest empty state are means over any states that are degenerate with them. Those within 0.3 eV can differ, since a flatter band nearby can outweigh that state.", "The remaining notes are on the crystal's structure and ground state.", "r²SCAN can choose the wrong magnetic order, or give one to a crystal that really has none.", "r²SCAN puts the magnetic metals Cr, Fe and Co too low in energy beside many of their compounds, so this crystal's energy above the hull may be too high."], "caution": "Some of these results are doubtful; see the notes after them.", "structure": {"cell": {"a": 6.652, "b": 8.179, "c": 4.723}, "sites": [["Mg", "8g", 0.2139, 0.139, 0.25], ["Co", "4c", 0, 0.8584, 0.25], ["H", "8f", 0, 0.2767, 0.5112], ["H", "8g", 0.2319, 0.8933, 0.25]], "relaxed_in": "r²SCAN", "starting_structure": "a calculated one, made by putting other elements into a structure from the Materials Project or the Crystallography Open Database and relaxing it with the learned potential PET-OMat"}, "values": {"filled_shells": {"Co 3d": {"electrons_per_atom": 8.2, "centre_eV": -2.29, "lower_mark_eV": -4.7, "upper_mark_eV": -1.1}, "H 1s": {"electrons_per_atom": 1.5, "centre_eV": -5.84, "lower_mark_eV": -8.6, "upper_mark_eV": -2.8}}, "shares_within_0.3_eV_of_the_valence_band_top_percent": {"Co 3d": 54, "H 1s": 33, "the rest": 13}, "shares_within_0.3_eV_of_the_conduction_band_bottom_percent": {"Co 3d": 33, "H 1s": 15, "the rest": 52}, "shares_of_the_highest_filled_state_percent": {"Co 3d": 53, "H 1s": 37, "the rest": 10}, "shares_of_the_lowest_empty_state_percent": {"Co 3d": 39, "H 1s": 14, "the rest": 47}}, "ground_state": {"method": "r²SCAN", "program": "our DFT code", "energy_above_hull_meV_per_atom": 37, "magnetic_order": "antiferromagnetic"}, "notes_on_the_results": {"notes": ["The rest of the states lies in shells that aren't named, such as most elements' outer s, or in no orbital, as between the atoms. At the conduction-band bottom it is so large that the named shells are a poor description. Most metals' empty p shells aren't projected on, so their neighbours' counts and shares take in part of that weight.", "The remaining notes are on the crystal's structure and ground state.", "Without a U, the gap in r²SCAN of a compound with moments on an open d shell can be several times too narrow."]}, "run_times": {"this_property": ["Our DFT code, r²SCAN single point with density of states (28 atoms, 120 k-points, 756-point k-mesh for the density of states, spin-polarised): 79 s on 16 vCPUs (Intel Xeon)."]}}